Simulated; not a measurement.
{"formula": "Ca3Au2Bi2", "space_group": "Cmmm", "property": "surface energy and work function", "of": {"face": "(1 0 0)", "termination": "Ca3Au2Bi2, with Ca3Au2Bi2 at 2.23 Å beneath it as cut"}, "method": {"name": "r²SCAN+rVV10 on a slab", "program": "dft", "known_error": "In our r²SCAN tests, work functions were 0.2 eV too low on average and up to 0.7 (37 faces of 16 crystals), and five elements' mean surface energies within 21% of measurement; compounds' are untested."}, "notes": ["The surface stress is rough: in our test on one face of a metal, it went from 0.8 to 1.9 N/m with the mesh and the thickness.", "The cut breaks 19.4 Ca–Bi (3.45 to 3.49 Å), 9.7 Ca–Au (3.05 Å) and 2.4 Au–Au (2.76 Å) bonds per nm², for the two new faces together.", "The slab is bare and stoichiometric. A learned potential (PET-OMat) chose its cut and starting positions, from which r²SCAN+rVV10 relaxed it. A reconstruction may have been missed, and no other thickness was tried.", "The values leave out spin–orbit coupling."], "values": {"surface_energy_J_per_m2": 1.16, "work_function_eV": 3.87, "tensile_surface_stress_averaged_over_directions_N_per_m": 0.3, "outer_atoms_move_out_from_slab_middle_A": {"Au": 0.12, "Ca": {"least": -0.55, "greatest": -0.13}, "Bi": 0.19}}, "structure": {"cell": {"a": 4.47, "b": 22.611, "c": 3.651}, "sites": [["Ca", "2a", 0, 0, 0], ["Ca", "4i", 0, 0.1702, 0], ["Au", "4j", 0, 0.2856, 0.5], ["Bi", "4j", 0, 0.4166, 0.5]], "relaxed_in": "r²SCAN+rVV10", "starting_structure": "a calculated one from the Alexandria database", "slab": {"atoms": 35, "thickness_A": 11.2, "surface_cell": {"a": 3.65, "b": 22.61, "gamma": 90.0}}}, "ground_state": {"method": "r²SCAN+rVV10", "program": "dft", "energy_above_hull_meV_per_atom": 31, "magnetic_order": "none"}, "run_times": {"this_property": ["The learned potential PET-OMat, first guess at the structure, which DFT may not use (7 atoms): 6 s on 4 vCPUs (AMD EPYC).", "The learned potential PET-OMat, screening and relaxations of candidate slabs, 3 runs (at most 112 atoms): from 27 s (1 face) to 3.1 min (13 faces) on 16 vCPUs, summing to 4.3 min.", "r²SCAN+rVV10 relaxation in a fixed cell, 5 runs (cell with vacuum): from 10 s (7 atoms, 90 k-points, 4 steps) to 89 s (28 atoms, 28 k-points, 6 steps) on 16 vCPUs (Intel Xeon), summing to 4.1 min.", "r²SCAN+rVV10 single point, 9 runs: from 20 s (7 atoms, 1,305 k-points) to 1.7 min (14 atoms, 630 k-points) on 16 vCPUs (Intel Xeon), summing to 7.7 min.", "r²SCAN+rVV10 single point (7 atoms, 195 k-points, cell with vacuum): 55 s on 4 vCPUs (Intel Xeon).", "Together these used 4.4 vCPU-hours.", "These runs were for 5 cuts of its faces together."]}}